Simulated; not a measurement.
{"formula": "Li3Pu3TaS8", "space_group": "R-3m", "property": "band gap", "method": {"name": "HSE06, without phonons or spin–orbit coupling", "program": "dft", "known_error": "We have no test on such magnets, and in our tests on four magnetic dioxides of actinides HSE06 missed the measured gap by 0.3 eV on average."}, "notes": ["The least direct gap is taken within one spin.", "HSE06's band edges were sought on its k-mesh, at points where the ground state's bands lie at or near their edges, and where its own levels pointed to a narrower gap. So a place that symmetry doesn't fix is usually taken from those bands, and is only rough.", "HSE06 with spin–orbit coupling isn't set up here for magnets.", "Spin–orbit coupling, which is left out, splits a partly filled f shell, and may change this gap markedly.", "Coordinates of k are in the reciprocal axes of the conventional cell.", "The remaining notes are on the crystal's structure and ground state.", "A partly filled 5f shell has several states in r²SCAN, and a calculation can end in one that is up to 0.1 eV per atom above the lowest, with another gap and another ranking of the magnetic orders.", "r²SCAN puts the filled 5f levels of plutonium too high and the empty ones too low, which can close a gap, and then makes its magnetic order unreliable.", "r²SCAN can give a metal moments that are too large, or that the real one lacks, and can choose the wrong order."], "caution": "Some of these results are doubtful; see the notes after them.", "values": {"band_gap_eV": 0.38, "gap_type": "indirect", "valence_top_at": "zone-boundary point k = (0.5, 0, 0.5)", "conduction_bottom_at": "Γ", "least_direct_gap_eV": 0.85, "least_direct_gap_at": "near k = (0.39, 0, 0.03)", "band_gap_with_spin_orbit_eV": null}, "structure": {"cell": {"a": 7.865, "c": 18.339}, "sites": [["Li", "9d", 0.5, 0, 0.5], ["Pu", "9e", 0.5, 0, 0], ["Ta", "3a", 0, 0, 0], ["S", "6c", 0, 0, 0.2467], ["S", "18h", 0.1495, 0.8505, 0.0787]], "relaxed_in": "r²SCAN", "starting_structure": "a calculated one from the Alexandria database"}, "ground_state": {"method": "r²SCAN", "program": "dft", "energy_above_hull_meV_per_atom": 62, "band_gap_eV": 0.0, "band_gap_with_spin_orbit_eV": 0.0, "magnetic_order": "ferromagnetic", "kind_of_order_is_decided_in_this_method": false}, "notes_on_the_results": {"notes": ["Both edges belong to the majority spin.", "HSE06 was started in more than one way, since it can stay in whichever state of an open shell it begins with.", "The run that is given began from a filling of the orbitals that a search in PBEsol+U had found, with a U on the d or f orbitals in its semilocal first stage alone.", "It ends 0.8 meV per atom below the state that HSE06 reaches from r²SCAN's moments alone, on the same structure.", "Another state of the electrons lies only 0.8 meV per atom above this one in HSE06, and has no gap, so the result hangs on a very small difference in energy.", "HSE06 can hold up moments and open a false gap in a compound of a 4d or 5d metal that is really a metal, as many ruthenates and molybdates are.", "The remaining notes are on the crystal's structure and ground state.", "The ground state's moments on plutonium are the spins alone, without the orbital moments that spin–orbit coupling brings. The real moments on plutonium, and their order, may be quite different, or they may vanish.", "The magnetic order is undecided, since the lowest states are too close to rank with confidence.", "The Ta ions lie on a symmetry axis and, by a rough count from the net moment, may have their d level partly filled. Uniform strains that split it led to no clearly lower state, but no run started from a Jahn–Teller distortion that alternates from ion to ion. So r²SCAN could have missed a gap that needs such a distortion, or an order of the orbitals or charges."]}, "run_times": {"this_property": ["HSE06 single point with band energies (15 atoms, 4×4×4 k-mesh, bands at 7 k-points, spin-polarised): 28 min on 16 vCPUs (Intel Xeon).", "HSE06 single point with band energies, 7 runs (15 atoms, 4×4×4 k-mesh, spin-polarised): from 6.4 min (bands at 7 k-points) to 19 min (bands at 15 k-points) on 32 vCPUs (Intel Xeon), summing to 85 min.", "PBEsol+U single point, 4 runs (15 atoms, 2×2×2 k-mesh, spin-polarised): 11 to 90 s each on 4 vCPUs (Intel Xeon), summing to 2.4 min.", "PBEsol+U search for the lowest filling of the orbitals (15 atoms, 2×2×2 k-mesh, spin-polarised, light settings): 2.7 min on 4 vCPUs (Intel Xeon).", "Together these used 53 vCPU-hours."]}}